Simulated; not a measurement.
{"formula": "LaRh5Sn2", "space_group": "Immm", "property": "plasma frequency and Fermi velocity", "method": {"name": "r²SCAN", "program": "The DFT code and BoltzTraP2 26.3.1", "known_error": "In our tests on 28 metals, its plasma frequencies missed the measured ones by 13% in the median and were mostly too high, most of all in the magnets Fe and FeSn, at 1.7 and 2.6 times the measured."}, "notes": ["BoltzTraP2 interpolated the bands from 2108 irreducible k-points. The sums over the Fermi surface are at 300 K, without spin–orbit coupling. The plasma frequency is Drude's, unscreened. All electrons are taken to have one mean free path λ, which isn't calculated. Correlations that make electrons heavier are left out.", "These are the figures of the magnetic order that is given, and can change much with that order.", "The remaining notes are on the crystal's structure and ground state.", "The magnetic orders were compared without spin–orbit coupling, which is strong on Rh, and can change which is lowest."], "caution": "The crystal's structure or ground state is in some doubt; see the notes after the results.", "structure": {"cell": {"a": 3.992, "b": 6.924, "c": 10.879}, "sites": [["La", "2a", 0, 0, 0], ["Rh", "2d", 0.5, 0, 0.5], ["Rh", "8l", 0, 0.197, 0.3741], ["Sn", "4j", 0.5, 0, 0.2623]], "relaxed_in": "r²SCAN", "starting_structure": "a calculated one from the Alexandria database"}, "values": {"plasma_frequency_eV": 3.01, "rms_fermi_velocity_1e5_m_per_s": 3.16, "resistivity_times_mean_free_path_1e-16_ohm_m2": 18.5, "lowest_plasma_frequency_eV": 2.73, "highest_plasma_frequency_eV": 3.15, "resistivity_times_mean_free_path_along_best_axis_1e-16_ohm_m2": 16.7, "resistivity_times_mean_free_path_along_worst_axis_1e-16_ohm_m2": 21.9}, "ground_state": {"method": "r²SCAN", "program": "dft", "energy_above_hull_meV_per_atom": 137, "magnetic_order": "antiferromagnetic"}, "notes_on_the_results": {"notes": ["The plasma frequency is 3.15 eV along b, 3.12 along a and 2.73 along c, with a root mean square of 3.01. On their own k-mesh, these sums have 0.65 states per eV and atom at the Fermi level.", "The resistivity times λ is 16.7 × 10⁻¹⁶ Ω m² along a, 17.7 along b and 21.9 along c, with a harmonic mean of 18.5.", "The remaining notes are on the crystal's structure and ground state.", "DFT often gives a metal weak moments that the real one lacks, so this one's may not be real."]}, "run_times": {"this_property": ["r²SCAN single point with band energies, 16 runs (16 atoms, 324 k-points, spin-polarised): from 29 s (bands at 54 k-points) to 2.7 min (bands at 320 k-points) on 16 vCPUs, summing to 20 min.", "BoltzTraP2, band interpolation and Boltzmann transport, 5 runs (16 atoms): from 3 s (22 bands, 54 irreducible k-points) to 32 s (26 bands, 2,108 irreducible k-points) on 4 vCPUs (AMD EPYC), summing to 59 s.", "Together these used 5.5 vCPU-hours."]}}